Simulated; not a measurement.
{"formula": "Ca3Bi2O7", "space_group": "Cmc2_1", "property": "orbital make-up of the electronic states", "method": {"name": "r²SCAN, with Löwdin's projections of the states", "program": "our DFT code", "known_error": "In our tests on 61 crystals, our DFT code and VASP agreed within 0.05 eV on a centre and 1 point on a share nine times in ten, but another choice of orbitals often changes a share by 10 to 60% of itself, and typically moves a centre by 0.1 eV, or by 0.3 for an early metal's d and 0.7 for a metal's p."}, "notes": ["Our DFT code projects the states on free atoms' orbitals, made orthogonal by Löwdin's method, and our own script averages over energy, so counts and shares are approximate.", "A shell's centre is the mean energy of the middle 80% of its filled states, over all its element's atoms, and its marks are the means around their 10% and 90% points. Its count includes its share of the bonds, so a formally empty shell has one too.", "What a shell has below the lowest energy that is counted, as in the 2s bands of N, O and F, is left out, so its count can be short.", "Energies are from the Fermi level, and states are counted down to −12 eV, or −17 for Bi 6s. A shell may have gaps between its marks, so its centre is a mean and needn't be a level. Weight in a distant band can pull a mark far out, and the centre too.", "Densities of states are of both spins, and are converged to about 5%, except beside narrow peaks and in dips. Those at the Fermi level are averaged over about 0.1 eV, so beside a steep edge they take in its tail.", "The rest of the states lies in shells that aren't named, such as most elements' outer s, or in no orbital, as between the atoms. Most metals' empty p shells aren't projected on, so their neighbours' counts and shares take in part of that weight.", "The empty d shell of Ca is projected on for the shares, and not for the counts.", "The d shell of Ca is wide enough to take in part of the neighbours' states, so its weight at the Fermi level can be too high.", "These states are calculated without spin–orbit coupling, which would split Bi 6p."], "caution": "The crystal's structure or ground state is in some doubt; see the notes after the results.", "values": {"filled_shells": {"Bi 6s": {"electrons_per_atom": 1.4, "centre_eV": -9.2, "lower_mark_eV": -11.1, "upper_mark_eV": -1.0}, "Bi 6p": {"electrons_per_atom": 1.3, "centre_eV": -5.02, "lower_mark_eV": -6.1, "upper_mark_eV": -3.5}, "O 2p": {"electrons_per_atom": 5.1, "centre_eV": -3.22, "lower_mark_eV": -5.5, "upper_mark_eV": -2.1}}, "states_at_the_fermi_level_per_eV_per_atom": 0.21, "mean_states_per_eV_per_atom_in_ranges_from_the_fermi_level": {"−1.5 to 0 eV": 0.11, "−0.3 to 0 eV": 0.19, "0 to 0.3 eV": 0.18, "0 to 1.5 eV": 0.11}, "shares_at_the_fermi_level_percent": {"O 2p": 63, "Bi 6s": 26, "Bi 6p": 4, "Ca 3d": 3, "the rest": 4}, "states_at_the_fermi_level_per_eV_per_atom_of_its_element": {"Ca 3d": 0.022, "Bi 6s": 0.32, "Bi 6p": 0.047, "O 2p": 0.22}}, "structure": {"cell": {"a": 20.144, "b": 5.811, "c": 6.051}, "sites": [["Ca", "4a", 0, 0.2299, 0], ["Ca", "8b", 0.1958, 0.2394, 0.1231], ["Bi", "8b", 0.1039, 0.2548, 0.5566], ["O", "4a", 0, 0.3892, 0.6286], ["O", "8b", 0.0772, 0.0591, 0.2464], ["O", "8b", 0.135, 0.444, 0.8538], ["O", "8b", 0.2047, 0.1306, 0.4993]], "relaxed_in": "r²SCAN", "starting_structure": "a calculated one from the Materials Project"}, "ground_state": {"method": "r²SCAN", "program": "our DFT code", "energy_above_hull_meV_per_atom": 64, "magnetic_order": "none"}, "notes_on_the_results": {"notes": ["Within 1.5 eV of the Fermi level the density of states, per eV and atom and averaged over about 0.1 eV, is highest (0.21) at the Fermi level. It stays above half of that from −0.88 to +0.78 eV. Unaveraged, it is under 0.002, as in a gap or a very light band, from about −2.07 to −1.27 eV.", "The remaining notes are on the crystal's structure and ground state.", "By the formula's charges, its Bi has a partly filled s shell, so in the real crystal those ions may split into two valences and open a gap. In our tests BaBiO₃, SrBiO₃ and BiO₂ were metals with one Bi site, but had gaps in lower forms with two."]}, "run_times": {"this_property": ["Our DFT code, r²SCAN single point with density of states, 2 runs (24 atoms, 294 k-points, 1,584-point k-mesh for the density of states): 2.0 to 2.8 min each on 16 vCPUs (AMD EPYC).", "Of these, the runs added for the analysis of the shells (methods run: r²SCAN) used 31 vCPU-minutes.", "Of these, the runs added for the analysis of the Fermi level (methods run: r²SCAN) used 44 vCPU-minutes.", "A calculation may also rest on runs that weren't added for it."]}}